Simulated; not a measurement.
{"step": "Si2H6* + Cl* → SiH3SiH2* + HCl*", "face": "TaSi₂(10-12)", "about": "Part of a network of reactions for the thermal atomic layer deposition of TaSi2 on itself. The slab was cut from the crystal at rev-vdW-DF2's lattice (a = 4.800, c = 6.586 Å), and is 7.6 Å thick, with its lowest 52% of atoms held and Si outermost. In rev-vdW-DF2 it had the lowest surface energy of 24 endings of 6 low-index faces that aren't polar, each in its smallest cell, at chemical potentials midway between those of the film's equilibria with its two neighbouring solids. In rev-vdW-DF2's tests of this slab with Cl, CO and an adatom, a finer k-mesh than the energies' moved an energy of adsorption by up to 0.009 eV (0.6%), a wider cell (where the site was the same) by 0.01 eV (0.7%), and more held layers by 0.06 eV (3.8%), where the percentages are of those energies' mean size.", "method": "Plane-wave PAW DFT in our DFT code. rev-vdW-DF2 made the structures and vibrations, from starts that learned potentials proposed, and r²SCAN+rVV10, optB88-vdW and RPBE are single points on those structures. optB88-vdW is close kin to rev-vdW-DF2, so their agreement shows little, and RPBE has no dispersion, so it binds large fragments too weakly. A star marks what is adsorbed. Each fragment is alone in its cell on a clean face, where a film that grows is crowded and rough. Energies are electronic, with no zero-point energy unless they say so. The slab is Ta27Si60, with its lowest 45 atoms held, in a cell of 1.53 nm² by 25 Å, with a dipole correction. Its k-mesh is 2×2 shifted for structures and 3×3 shifted for energies, which are extrapolated from a Gaussian smearing of 0.2 eV. Each energy had a search for lower electronic states. rev-vdW-DF2's also tested for a magnet, and the other methods have spin only where it found one. Wavenumbers are with the slab held still, so by the reduced mass the stretch of a bond to one of its atoms is too low, by up to about half where that atom is much the lighter. Reactants and products are each at their lowest found, and apart, from runs that aren't among those timed here. For a metal complex that any cycle doses, a whole silane, H2, O2, O3 and N2O, that is only among the forms in which it lands from the gas. Atoms count as bonded within 1.22 times the sum of their covalent radii plus 0.1 Å, and hollows of different stacking aren't told apart.", "search": "The learned potential PET-MAD began 18 scans and 40 guesses with the bonds half made, and refined the lowest, which it also tried at 24 other places. Another learned potential climbed from 32 copies of the lowest tops. DFT tried 3 of the lowest paths, and a lower one may exist. Moves between sites and conformers are taken to be faster than the step. One calculator jumped between all these structures, which is the likely cause of any warning on its trajectory's energy.", "known_errors": ["Against 15 barriers of small molecules on Ru, Rh, Ir and NiAl, derived from measurements (three are those of functionals that match molecular beams, one of them RPBE), the mean absolute error was 0.41 eV (46% of the mean size) in rev-vdW-DF2, 0.50 (55%) in r²SCAN+rVV10, 0.35 (39%) in optB88-vdW and 0.16 (18%) in RPBE. On average rev-vdW-DF2 put the 7 from the gas 0.56 eV (77%) too low, the 5 splittings on the surface 0.29 eV (31%) too low and the 3 recombinations 0.28 eV (22%) too high. In rev-vdW-DF2, 29 differences between them of over 0.2 eV (0.87 on average) were 58% off, and 86% had the right sign. So rev-vdW-DF2 missed our pass mark (0.2 eV and 25%, with differences under 50% off and 85% right in sign). RPBE met it. Trends between faces are barely tested. No measured case had a halogen, a precursor or a large ligand, or was on Mo or a silicide.", "A random 162 steps were searched again on PET-MAD alone, about three times as hard and from another seed. In rev-vdW-DF2 its top was over 0.1 eV lower (about 14% of a typical barrier) in 24, and that much higher in 11. Only 10 of the lower ones were converged saddles that lead to the products, and those were at most 0.5 eV lower.", "As a test of the program alone, VASP made r²SCAN+rVV10 single points on the same structures for 1099 steps of smaller fragments without spin. Its barriers differed from our DFT code's by a mean 0.004 eV (0.6% of their mean size), and by at most 0.03."], "outcome": "The top is a saddle that was converged on DFT's forces, with a negative curvature along its mode. DFT relaxations from its two sides gave the structures before and after it. Those could stop at 0.05 eV/Å, so either may be a shelf and no true minimum.", "top_above_the_reactants_eV": {"r²SCAN+rVV10": 2.45, "optB88-vdW": 2.03, "RPBE": 1.95}, "rates": {"about": "By transition-state theory, at kT/h over the highest in free energy of the top and the two sides, with no tunnelling, diffusion or count of equivalent paths. Where two fragments meet, a constant is per site, and is to be multiplied by both coverages. The adsorbate's atoms vibrate harmonically on a rigid slab, with imaginary modes and those under 50 cm⁻¹ raised to that, which understates the entropy of what is loosely bound.", "°C": [200, 300, 400], "forward": {"rev-vdW-DF2_zero_point_change_to_the_top_eV": -0.13, "rev-vdW-DF2_prefactor_over_the_top_at_300_°C_per_s": "1.6e+14", "log10_rate_constant_per_s": {"rev-vdW-DF2": [-7.0, -3.2, -0.5], "r²SCAN+rVV10": [-10.7, -6.2, -3.1], "optB88-vdW": [-6.2, -2.5, 0.1], "RPBE": [-5.3, -1.8, 0.7], "range": [5.4, 4.4, 3.8], "range_without_RPBE": [4.5, 3.7, 3.2]}}, "backward": {"rev-vdW-DF2_zero_point_change_to_the_top_eV": -0.03, "rev-vdW-DF2_prefactor_over_the_top_at_300_°C_per_s": "8.4e+12", "log10_rate_constant_per_s": {"rev-vdW-DF2": [1.3, 3.4, 4.8], "r²SCAN+rVV10": [-1.0, 1.5, 3.2], "optB88-vdW": [3.5, 5.2, 6.3], "RPBE": [0.8, 2.9, 4.5], "range": [4.5, 3.7, 3.1], "range_without_RPBE": [4.5, 3.7, 3.1]}}}, "in_rev-vdW-DF2": {"apart": {"Si2H6*": "Si to 1 Si and 2 Ta; H to 1 Ta; Si to 1 Si and 1 Ta; H to 1 Si", "Cl*": "Cl to 1 Si and 1 Ta", "HCl*": "no bond to the slab", "SiH3SiH2*": "Si to 2 Si and 1 Ta; H to 1 Ta (×3); Si to 2 Si and 2 Ta"}, "along_the_path": {"before": {"eV_against_the_top_on_the_structures_mesh": -1.39, "parting_Si5–H8_Å": 1.71, "forming_H8–Cl9_Å": 3.91, "bonded": "Si to 1 Si and 2 Ta; H to 1 Ta (×2); Cl to 1 Si and 1 Ta"}, "top": {"eV_against_the_top_on_the_structures_mesh": 0.0, "parting_Si5–H8_Å": 2.1, "forming_H8–Cl9_Å": 1.61, "bonded": "Si to 1 Si and 2 Ta; H to 1 Ta (×2); Cl to 1 Si"}, "after": {"eV_against_the_top_on_the_structures_mesh": -0.51, "parting_Si5–H8_Å": 3.34, "forming_H8–Cl9_Å": 1.31, "bonded": "Si to 2 Ta; H to 1 Ta"}}, "at_the_top": {"bonds_to_the_slab_Å": {"Si5–Ta(s)": [2.71, 2.83], "Si5–Si(s)": [2.78], "H7–Ta(s)": [1.93], "H8–Ta(s)": [2.27], "Cl9–Si(s)": [2.69]}, "own_bonds_Å": {"Si1–H2": 1.49, "Si1–H3": 1.5, "Si1–H4": 1.5, "Si1–Si5": 2.4, "Si5–H6": 1.51, "Si5–H7": 1.65, "H8–Cl9": 1.61}, "bader_charge_e": -0.72, "bader_charges_e": {"Si1": 1.98, "H2": -0.65, "H3": -0.65, "H4": -0.64, "Si5": 0.89, "H6": -0.62, "H7": -0.6, "H8": 0.04, "Cl9": -0.47}, "work_function_eV": {"clean": 4.94, "with_it": 5.1}, "d_band_centre_of_the_bonded_atoms_when_clean_eV": 0.62, "largest_move_of_a_slab_atom_Å": 0.15, "wavenumbers_cm-1": "940i 60 62 66 109 147 176 194 204 245 401 434 478 485 541 579 653 696 835 895 904 1247 1426 2015 2105 2133 2175", "structure_Å": "Si1 0.00 0.00 2.74; H2 -0.91 -1.15 2.48; H3 -0.80 1.27 2.68; H4 0.59 -0.12 4.11; Si5 1.88 0.34 1.30; H6 2.85 0.90 2.32; H7 1.47 1.86 0.79; H8 2.36 -1.70 1.34; Cl9 1.81 -2.81 2.38; Ta(s) 1.69 1.79 -1.13; Ta(s) 3.03 -1.05 -0.73; Si(s) 4.13 1.31 -0.02; Si(s) 0.77 -2.37 -0.07"}}, "run_times": ["a search for a fragment's poses with the learned potential PET-MAD (95 atoms): 487 s on 16 vCPUs (AMD EPYC).", "a search for a step's saddles with the learned potential PET-MAD (96 atoms): 2,082 s on 16 vCPUs (Intel Xeon).", "rev-vdW-DF2 search for a saddle and its ends in our DFT code, with the learned potential PET-MAD choosing the steps, 2 runs (96 atoms): 1,072 to 5,229 s each on 16 vCPUs (AMD EPYC).", "rev-vdW-DF2 relaxation of a slab in our DFT code (87 atoms): 36 s on 16 vCPUs (AMD EPYC).", "rev-vdW-DF2 single point on a slab in our DFT code, with a search for lower electronic states, 3 runs (87 to 96 atoms): 24 to 484 s each on 16 vCPUs (AMD EPYC).", "r²SCAN+rVV10 single point on a slab in our DFT code, with a search for lower electronic states, 2 runs (87 to 96 atoms): 135 to 290 s each on 16 vCPUs (AMD EPYC).", "optB88-vdW single point on a slab in our DFT code, with a search for lower electronic states, 2 runs (87 to 96 atoms): 43 to 115 s each on 16 vCPUs (AMD EPYC).", "RPBE single point on a slab in our DFT code, with a search for lower electronic states, 2 runs (87 to 96 atoms): 48 to 76 s each on 16 vCPUs (AMD EPYC).", "searches for saddles and their ends with a learned potential, and not DFT (96 atoms): 25 s on one shared H100.", "rev-vdW-DF2 force constants of an adsorbate by finite differences in our DFT code, 2 runs (96 atoms): 689 to 973 s each on 16 vCPUs (AMD EPYC)."]}